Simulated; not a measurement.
{"formula": "RbS3", "space_group": "P2_1/c", "property": "relaxed structure and formation energy", "method": {"name": "r²SCAN+rVV10", "program": "dft"}, "notes": ["The hull is built from a list of measured and predicted phases of these elements, in the same method. Most of those were relaxed by a learned potential and then loosely by DFT, which in a few left the potential's cell as it was.", "A label such as Rb1 counts that element's sites, in the structure's order.", "The formation energy is relative to bcc Rb and orthorhombic S₈.", "The gap in r²SCAN+rVV10 is typically 20 to 30% too narrow, by our tests."], "structure": {"cell": {"a": 6.685, "b": 12.194, "c": 11.754, "beta": 105.87}, "sites": [["Rb", "4e", 0.1885, 0.1062, 0.4035], ["Rb", "4e", 0.2898, 0.6411, 0.4779], ["S", "4e", 0.0304, 0.085, 0.8334], ["S", "4e", 0.1079, 0.179, 0.7095], ["S", "4e", 0.1971, 0.1279, 1.0006], ["S", "4e", 0.2963, 0.6106, 0.0748], ["S", "4e", 0.4304, 0.1282, 0.7157], ["S", "4e", 0.4338, 0.5366, 0.2321]], "relaxed_in": "r²SCAN+rVV10", "before_relaxation": {"source": "a guess, made by putting other elements into another crystal's structure, and relaxing or resizing it with learned potentials", "space_group": "P2_1/c", "cell": {"a": 6.666, "b": 12.434, "c": 12.578, "beta": 107.07}, "sites": [["Rb", "4e", 0.1934, 0.1116, 0.4071], ["Rb", "4e", 0.2859, 0.6387, 0.4832], ["S", "4e", 0.0208, 0.0783, 0.8368], ["S", "4e", 0.1044, 0.1598, 0.7145], ["S", "4e", 0.1963, 0.1279, 0.9907], ["S", "4e", 0.2922, 0.6095, 0.068], ["S", "4e", 0.4193, 0.1096, 0.7285], ["S", "4e", 0.4194, 0.5546, 0.2265]]}}, "values": {"formation_energy_eV_per_atom": -0.641, "energy_above_hull_meV_per_atom": 7, "cohesive_energy_eV_per_atom": 3.16, "band_gap_eV": 1.88, "gap_is_direct": false, "least_direct_gap_eV": 2.05, "density_g_per_cm3": 2.62, "volume_Å3_per_atom": 28.8, "magnetic_order": "none", "dimensions_of_bonding": 3, "is_polar": false, "nearest_neighbours_Å": {"S–S": 2.02, "Rb–S": 3.23}, "neighbours": {"Rb1": "12 S at 3.28 to 4.12 Å [1 more S at 4.14 Å]", "Rb2": "9 S at 3.23 to 3.68 Å [1 more S at 4.04 Å]", "S1 and S2": "2 S at 2.03 to 2.22 Å (105 to 111° apart) and 3 Rb at 3.42 to 3.88 Å", "S3 and S4": "1 S at 2.04 Å and 4 Rb at 3.23 to 3.43 Å", "S5 and S6": "2 S at 2.02 to 2.22 Å (105 to 111° apart) and 2 Rb at 3.44 to 3.59 Å"}, "lowest_mixture_of_other_formulas": [{"formula": "Rb2S5", "space_group": "P2_12_12_1", "share_of_atoms": 0.875, "formation_energy_eV_per_atom": -0.74, "structure_is_from": "the Materials Project"}, {"formula": "S", "share_of_atoms": 0.125}], "energy_above_that_mixture_meV_per_atom": 7}, "notes_on_the_results": {"notes": ["DFT reaches this structure both by itself and after a learned potential has taken the relaxation's first steps. No distortion of lower symmetry was looked for, except any that an order of spins or orbitals brings, so the crystal may be unstable against one.", "Its formula gives only the ratio of its atoms. Judged by their distances, some form S6 groups.", "Another structure of this formula, one built by analogy with a form of CsS₃, in space group P-1, lies 4 meV per atom below the crystal, which counts as a tie, and its volume is about 4% smaller.", "The relaxed crystal is itself among the listed phases, one built by analogy with a form of KS₃.", "No moments survive from a start with parallel spins.", "The band gap is indirect, from Γ to a point near k = (0.4, 0, −0.44). The least direct gap lies at a point near k = (0.3, 0, −0.5). Here k is in the reciprocal axes of the conventional cell."], "on_the_method": {"known_error": "On compounds with a large volume per atom in our tests, it missed measured formation enthalpies by 0.06 eV per atom and volumes by 1.7% on average. Its competing phases and elements may have used any of our builds. Put on one zero, their energies agreed within 0.13 meV per atom in nine of ten, but about one magnetic run in fifty ended in another state."}}, "run_times": {"relaxation_and_ground_state": ["The learned potential PET-MAD, first guess at the structure, which DFT may not use (32 atoms): 11 s on 4 vCPUs (AMD EPYC).", "r²SCAN+rVV10 single point, 3 runs (32 atoms): from 10 s (12 k-points, spin-polarised) to 19 s (48 k-points) on 16 vCPUs, summing to 44 s.", "r²SCAN+rVV10 relaxation, 3 runs (32 atoms): from 9 s (6 k-points, 2 steps) to 56 s (12 k-points, 11 steps) on 16 vCPUs, summing to 78 s.", "r²SCAN+rVV10 single point with band energies, 2 runs (32 atoms, 12 k-points): 36 s (bands at 55 k-points) and 44 s (bands at 38 k-points) on 16 vCPUs (Intel Xeon).", "Together these used 55 vCPU-minutes."]}}